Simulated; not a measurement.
{"formula": "Mn2PdPt5", "space_group": "Pbam", "property": "electric field gradients and quadrupole couplings", "method": {"name": "r²SCAN", "program": "our DFT code", "known_error": "These runs use our DFT code's usual PAW data, as the ground state did."}, "notes": ["The gradients are for atoms at rest. Vzz is the tensor's principal value of largest size. A coupling is the size of eQVzz/h, for the isotope's tabulated quadrupole moment Q (Stone, IAEA, INDC(NDS)-0833, 2021). A site's number counts its element's sites in the structure's order.", "Spin–orbit coupling is left out, which can move the gradients at and beside Pt. In our tests it moved some heavy elements' by next to nothing, and Bi's in Bi₂Se₃ by over half.", "The gradients are those of the magnetic state, whose order, uneven filling of the orbitals or slight distortion can give a site a gradient or an asymmetry that the structure's symmetry forbids. Where it makes a site's atoms differ, the largest is given. An NQR line leaves out the hyperfine field of that order, which would split it.", "The remaining notes are on the crystal's structure and ground state.", "r²SCAN can give a metal moments that are too large, or that the real one lacks, and can choose the wrong order."], "caution": "Some of these results are doubtful; see the notes after them.", "values": {"sites": {"Mn": {"Vzz_1e21_V_per_m2": -0.19, "asymmetry": 0.75, "isotope": "55Mn", "quadrupole_coupling_size_MHz": 1.53, "highest_NQR_line_MHz": 0.423}, "Pd": {"Vzz_1e21_V_per_m2": -1.12, "asymmetry": 0.53, "isotope": "105Pd", "quadrupole_coupling_size_MHz": 17.8, "highest_NQR_line_MHz": 5.09}, "Pt1": {"Vzz_1e21_V_per_m2": -2.35, "asymmetry": 0.43, "Vzz_axis": "at 40° to its shortest bond (to Pt)"}, "Pt2": {"Vzz_1e21_V_per_m2": -2.7, "asymmetry": 0.3, "Vzz_axis": "along c"}, "Pt3": {"Vzz_1e21_V_per_m2": -2.64, "asymmetry": 0.0, "Vzz_axis": "at 45° to its shortest bond (to Pt)"}}}, "structure": {"cell": {"a": 5.525, "b": 11.045, "c": 3.908}, "sites": [["Mn", "4g", 0.2476, 0.1247, 0], ["Pd", "2b", 0, 0, 0.5], ["Pt", "2d", 0, 0.5, 0.5], ["Pt", "4g", 0.2478, 0.3746, 0], ["Pt", "4h", 0.0048, 0.7495, 0.5]], "relaxed_in": "r²SCAN", "starting_structure": "a calculated one from the Alexandria database"}, "ground_state": {"method": "r²SCAN", "program": "our DFT code", "energy_above_hull_meV_per_atom": 0, "magnetic_order": "ferromagnetic"}, "notes_on_the_results": {"notes": ["At Pt2, a coarser mesh of k-points changes the gradient by 8%.", "By Löwdin's projections in our DFT code, Pt1's d orbitals hold 9.02 electrons, and dxy + dx²−y² − (dxz + dyz)/2 − dz² is +0.10, with z along the axis of Vzz; Pt2's d orbitals hold 9.03 electrons, and dxy + dx²−y² − (dxz + dyz)/2 − dz² is +0.09, with z along the axis of Vzz; Pt3's d orbitals hold 9.01 electrons, and dxy + dx²−y² − (dxz + dyz)/2 − dz² is +0.09, with z along the axis of Vzz. These counts move charge from anions to cations, so they compare only between sites with like neighbours, and to about 0.03 electron. A positive imbalance makes Vzz more positive, but uneven p orbitals, which aren't counted, often outweigh it.", "The gradient at Pd, Pt1, Pt2 and Pt3 is what is left of large parts that cancel. In our repeats of gradients over 0.3 × 10²¹ V/m² that passed our other checks, our DFT code's and VASP's sizes differed by over a quarter at 3 of 36 sites of Pd.", "At Mn and Pd, a coarser mesh of k-points may change the gradient by up to a quarter, or by 0.04 × 10²¹ V/m² where it is small.", "We haven't compared a gradient at Pt1, Pt2 and Pt3 with measurement, so the known error doesn't cover it."]}, "run_times": {"this_property": ["Our DFT code, r²SCAN single point with electric field gradients (16 atoms, 800 k-points, spin-polarised): 3.8 min on 16 vCPUs (Intel Xeon).", "Our DFT code, r²SCAN single point with electric field gradients on a coarser k-mesh as a check (16 atoms, 378 k-points, spin-polarised): 2.1 min on 16 vCPUs (Intel Xeon).", "Our DFT code, r²SCAN single point (16 atoms, 448 k-points, spin-polarised): 79 s on 16 vCPUs (AMD EPYC).", "Together these used 1.9 vCPU-hours."]}}